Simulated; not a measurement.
{"material": "Re(0001) on KBr(110) (rock salt structure)", "family": "metal films on oxides and halides", "design": {"metal": "Re(0001)", "substrate": "KBr(110)"}, "interface": "Re(0001) on KBr(110) (rock salt structure)", "metal_structure": "hcp", "model": "A clean film on a clean face, at 0 K. It is strained to a common cell with at least six of its atoms to a layer, and never to a smaller one or a multiple of that, even where the two lattices match, so it usually meets the face at many different sites. The work of adhesion is the work to part them, or twice the metal's surface energy if that is less. The contact angle follows from it by the Young–Dupré equation.", "method": "r²SCAN+rVV10 with PAW at 450 eV, in the DFT code. The learned potential PET-MAD searched for the face's reconstruction and the film's placing, and DFT relaxed the lowest that it found, with the ceramic's lower half held and the film's outer layers rigid. There is no dipole correction. Each material's crystal and surface energy, and an insulator's band edges, were calculated once beforehand, and aren't among this design's timed runs.", "check_against_measurements": {"summary": "The work of adhesion was compared with published wetting, mostly read at second hand (Harding 1970, Ogino 1973, Li 1992, Gladkikh 2015, and others). Nearly all is of liquid drops, whose works were divided by 0.78, the median ratio of the liquids' measured tensions to the calculated surface energies. On 46 pairs, changes were 0.73 J/m² off, against 0.84 for predicting none, but changes of substrate alone were no better than predicting none, and Fe, Co and Ni on silica came out about 1 J/m² too low. So the least change is supported only for a change of metal. A single contact angle, fitted to all pairs, does better, at 0.60. Pairs that reacted in the laboratory were left out, though some are allowed here, such as Ti on MgO. The angle was not scored, and the height and the barrier are unchecked. Three pairs that were found later, on Y₂O₃ and BaTiO₃, were missed by 0.4 to 0.6 J/m², and leave those figures nearly as they are. Only 16 of the listed crystals were compared, so the rest are unchecked, as are films of Sb, Bi and compounds.", "properties": {"work of adhesion": {"bar": "missed, with an error in a change of 0.73 J/m² where at most 0.45 was allowed, and 73% of signs right where 80% were needed", "least_change_taken_as_resolved": "0.8 J/m²"}}, "failed": {"a work of adhesion's change between two substrates": "an error in a change of 0.68 J/m², against a bar of 0.45 and 0.60 for predicting no change"}}, "work_of_adhesion_J_per_m2": 0.55, "work_to_part_J_per_m2": 0.55, "work_to_part_before_sides_relax_J_per_m2": 0.61, "work_to_part_by_PET_MAD_J_per_m2": 0.37, "given_back_as_sides_relax_J_per_m2": {"film": 0.03, "ceramic": 0.02}, "contact_angle_degrees": 146, "metal_surface_energy_J_per_m2": 3.21, "ceramic_surface_energy_mean_of_both_faces_J_per_m2": 0.32, "first_layer_above_highest_ceramic_atom_angstrom": 2.71, "first_layer_to_nearest_ceramic_atom": {"Re–Br": {"least_angstrom": 2.86, "mean_angstrom": 3.74, "film_atoms": 14, "film_atoms_near_the_least": 4, "near_means_within_angstrom": 0.35}, "Re–K": {"least_angstrom": 3.24, "mean_angstrom": 4.02, "film_atoms": 14, "film_atoms_near_the_least": 3, "near_means_within_angstrom": 0.35}}, "in_the_top_angstrom_of_a_cell_of_the_bare_face": "1 Br and 1 K", "area_angstrom2": 90.6, "film_principal_strains": [0.0178, -0.0305], "angle_as_laid_between_film_shortest_in_plane_bond_and_face_shortest_repeat_degrees": 31.2, "k_mesh": [6, 2, 1], "electron_barrier_with_HSE06_edges_eV": 2.15, "ceramic_HSE06_gap_on_its_mesh_eV": 5.69, "barrier_range_over_the_middle_atoms_eV": 0.85, "barrier_definition": "The bulk's HSE06 conduction edge, lined up on the electrostatic potential at the slab's middle atoms, less the slab's r²SCAN+rVV10 Fermi level. The range is the span of those atoms' line-ups. That span is between single sites of a thin, relaxed slab, and isn't the mean's error. In 173 test designs the innermost atoms alone moved the mean by at most about 0.25 eV.", "bulk_HSE06_and_r2SCAN_edges_seconds_on_16_CPUs": 6, "crystals": ["KBr is indexed in Fm-3m, with a = 6.537 Å, as DFT relaxed it. It started from the Crystallography Open Database's entry 9008650, which PET-MAD relaxed first."], "structure_relaxed_by_PET_MAD": {"cell_angstrom": [[4.622, 0.0, 0.0], [0.0, 19.61, 0.0], [0.0, 0.0, 27.65]], "elements": ["Br", "Br", "Br", "K", "K", "K", "Br", "Br", "Br", "K", "K", "K", "Br", "Br", "Br", "K", "K", "K", "Br", "Br", "Br", "K", "K", "K", "Re", "Re", "Re", "Re", "Re", "Re", "Re", "Re", "Re", "Re", "Re", "Re", "Re", "Re", "Re", "Re", "Re", "Re", "Re", "Re", "Re", "Re", "Re", "Re", "Re", "Re", "Re", "Re", "Re", "Re", "Re", "Re", "Re", "Re", "Re", "Re", "Re", "Re", "Re", "Re", "Re", "Re", "Re", "Re", "Re", "Re", "Re", "Re", "Re", "Re", "Re", "Re", "Re", "Re", "Re", "Re"], "positions_angstrom": [[0.005, 3.266, 5.5], [0.005, 9.803, 5.5], [0.005, 16.339, 5.5], [4.619, 19.605, 5.529], [4.619, 6.532, 5.529], [4.619, 13.068, 5.529], [2.311, 0.0, 7.754], [2.311, 6.537, 7.754], [2.311, 13.073, 7.754], [2.311, 3.268, 7.754], [2.311, 9.805, 7.754], [2.311, 16.342, 7.754], [0.004, 3.298, 10.065], [0.0, 9.862, 10.13], [0.002, 16.343, 10.128], [0.007, 0.068, 10.132], [0.008, 6.528, 10.125], [0.006, 13.101, 10.183], [2.324, 19.814, 12.463], [2.325, 6.466, 12.447], [2.333, 13.16, 12.877], [2.323, 3.332, 12.311], [2.316, 9.647, 12.353], [2.32, 16.612, 12.345], [4.652, 24.377, 15.527], [4.652, 21.591, 15.526], [4.654, 18.761, 15.531], [4.654, 15.976, 15.527], [4.658, 13.18, 15.603], [4.653, 10.382, 15.528], [4.653, 7.599, 15.525], [6.958, 22.986, 15.55], [6.96, 20.174, 15.413], [6.961, 17.371, 15.553], [6.965, 14.574, 15.448], [6.966, 11.786, 15.448], [6.959, 8.992, 15.556], [6.96, 25.798, 15.414], [3.895, 25.788, 17.644], [3.915, 22.987, 17.67], [3.896, 20.185, 17.645], [3.914, 17.386, 17.675], [3.898, 14.589, 17.668], [3.897, 11.774, 17.667], [3.914, 8.975, 17.675], [6.222, 24.401, 17.646], [6.223, 21.571, 17.645], [6.22, 18.797, 17.652], [6.225, 15.971, 17.654], [6.222, 13.181, 17.661], [6.224, 10.391, 17.656], [6.22, 7.565, 17.649], [4.665, 24.384, 19.925], [4.665, 21.582, 19.925], [4.665, 18.781, 19.925], [4.665, 15.979, 19.925], [4.665, 13.178, 19.925], [4.665, 10.376, 19.925], [4.665, 7.575, 19.925], [6.976, 22.983, 19.925], [6.976, 20.182, 19.925], [6.976, 17.38, 19.925], [6.976, 14.579, 19.925], [6.976, 11.777, 19.925], [6.976, 8.976, 19.925], [6.976, 25.784, 19.925], [3.895, 25.784, 22.15], [3.895, 22.983, 22.15], [3.895, 20.181, 22.15], [3.895, 17.38, 22.15], [3.895, 14.579, 22.15], [3.895, 11.777, 22.15], [3.895, 8.976, 22.15], [6.206, 24.384, 22.15], [6.206, 21.582, 22.15], [6.206, 18.781, 22.15], [6.206, 15.979, 22.15], [6.206, 13.178, 22.15], [6.206, 10.376, 22.15], [6.206, 7.575, 22.15]]}, "structure_relaxed_by_DFT": {"cell_angstrom": [[4.622, 0.0, 0.0], [0.0, 19.61, 0.0], [0.0, 0.0, 27.65]], "elements": ["Br", "Br", "Br", "K", "K", "K", "Br", "Br", "Br", "K", "K", "K", "Br", "Br", "Br", "K", "K", "K", "Br", "Br", "Br", "K", "K", "K", "Re", "Re", "Re", "Re", "Re", "Re", "Re", "Re", "Re", "Re", "Re", "Re", "Re", "Re", "Re", "Re", "Re", "Re", "Re", "Re", "Re", "Re", "Re", "Re", "Re", "Re", "Re", "Re", "Re", "Re", "Re", "Re", "Re", "Re", "Re", "Re", "Re", "Re", "Re", "Re", "Re", "Re", "Re", "Re", "Re", "Re", "Re", "Re", "Re", "Re", "Re", "Re", "Re", "Re", "Re", "Re"], "positions_angstrom": [[0.005, 3.266, 5.5], [0.005, 9.803, 5.5], [0.005, 16.339, 5.5], [4.619, 19.605, 5.529], [4.619, 6.532, 5.529], [4.619, 13.068, 5.529], [2.311, 0.0, 7.754], [2.311, 6.537, 7.754], [2.311, 13.073, 7.754], [2.311, 3.268, 7.754], [2.311, 9.805, 7.754], [2.311, 16.342, 7.754], [0.003, 3.298, 10.076], [0.011, 9.855, 10.099], [0.012, 16.349, 10.1], [0.014, 0.049, 10.172], [0.013, 6.55, 10.172], [0.024, 13.102, 10.214], [2.337, 19.737, 12.558], [2.335, 6.524, 12.556], [2.38, 13.122, 12.78], [2.315, 3.323, 12.286], [2.329, 9.8, 12.296], [2.33, 16.453, 12.292], [4.66, 24.367, 15.508], [4.66, 21.59, 15.508], [4.662, 18.762, 15.514], [4.656, 15.98, 15.501], [4.657, 13.175, 15.532], [4.656, 10.368, 15.503], [4.662, 7.586, 15.512], [6.97, 22.978, 15.521], [6.968, 20.17, 15.4], [6.966, 17.368, 15.518], [6.962, 14.572, 15.448], [6.962, 11.776, 15.44], [6.966, 8.98, 15.52], [6.968, 25.786, 15.4], [3.888, 25.778, 17.582], [3.908, 22.979, 17.612], [3.888, 20.181, 17.582], [3.908, 17.38, 17.609], [3.894, 14.579, 17.588], [3.892, 11.769, 17.587], [3.908, 8.967, 17.61], [6.218, 24.388, 17.589], [6.219, 21.57, 17.589], [6.215, 18.792, 17.587], [6.22, 15.974, 17.594], [6.211, 13.172, 17.575], [6.22, 10.374, 17.594], [6.216, 7.556, 17.587], [4.645, 24.38, 19.898], [4.645, 21.579, 19.898], [4.645, 18.777, 19.898], [4.645, 15.976, 19.898], [4.645, 13.174, 19.898], [4.645, 10.373, 19.898], [4.645, 7.572, 19.898], [6.956, 22.979, 19.898], [6.956, 20.178, 19.898], [6.956, 17.377, 19.898], [6.956, 14.575, 19.898], [6.956, 11.774, 19.898], [6.956, 8.972, 19.898], [6.956, 25.781, 19.898], [3.875, 25.781, 22.122], [3.875, 22.979, 22.122], [3.875, 20.178, 22.122], [3.875, 17.376, 22.122], [3.875, 14.575, 22.122], [3.875, 11.774, 22.122], [3.875, 8.972, 22.122], [6.186, 24.38, 22.122], [6.186, 21.579, 22.122], [6.186, 18.777, 22.122], [6.186, 15.976, 22.122], [6.186, 13.174, 22.122], [6.186, 10.373, 22.122], [6.186, 7.572, 22.122]]}, "notes_on_the_results": {"warnings": ["The ceramic's top, from which the height is taken, is at its highest Br, and 0.29 Å above the bare face's. Of the atoms in its outer 1 Å, 3 of 3 Br have risen by 0.12 to 0.29 Å. The rest have kept their heights within 0.1 Å."]}, "run_times": ["search of a film's placings with PET-MAD (80 atoms): 69 s on 16 vCPUs (AMD EPYC).", "r²SCAN+rVV10 relaxation of a slab, 5 runs (24 to 80 atoms): 25 to 313 s each on 16 vCPUs (AMD EPYC, Intel Xeon).", "r²SCAN+rVV10 levels of a slab (80 atoms): 99 s on 16 vCPUs (Intel Xeon)."]}